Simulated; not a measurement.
{"material": "amorphous C₈₁H₁₉ at 2.298 g/cm³", "nominal_atomic_percent": {"C": 81.0, "H": 19.0}, "how_its_cells_were_made": "Learned potentials (NEPs) cooled 6 melts of about 116 atoms (starting temperature 4000 K) at 140 K/ps, at the stated density. Of several coolings of each, the amorphous one of lowest energy was annealed by the learned potential PET-MAD. The amorphous ones were 4 from NEP89. VASP, in r²SCAN+rVV10 without spin, then relaxed each glass's atoms at 0 K. Springs hindered gas molecules from forming while it was hot. The density is an input. So fast a quench leaves far more dangling bonds than a real film has, and the composition may really crystallise or unmix.", "cell": "Number 1 of 4. One cell's values scatter about the glass's.", "atoms_in_the_cell": {"C": 94, "H": 22}, "structure": {"method": "A learned potential's quench, last relaxed in r²SCAN+rVV10 by our DFT code.", "cubic_cell_side_angstrom": 9.405, "positions_angstrom": {"C": [[4.01, 1.46, 4.64], [4.0, 0.95, 6.96], [2.08, 1.13, 3.36], [0.46, 2.26, 0.41], [0.74, 1.07, 9.15], [2.14, 0.87, 9.26], [1.32, 1.71, 4.45], [4.85, 6.36, 3.94], [9.35, 1.79, 4.35], [0.24, 3.98, 2.63], [2.97, 4.88, 6.67], [1.62, 4.84, 8.67], [3.73, 4.73, 1.71], [2.79, 4.61, 3.86], [1.68, 4.56, 4.6], [7.95, 7.51, 6.38], [4.36, 1.24, 2.25], [8.82, 6.54, 1.1], [4.06, 5.08, 4.45], [8.51, 1.16, 3.37], [5.02, 3.11, 7.52], [5.16, 1.69, 9.39], [3.15, 9.19, 7.42], [6.18, 3.79, 1.55], [5.85, 0.35, 0.1], [1.62, 2.76, 0.99], [3.26, 1.61, 5.82], [5.52, 6.34, 7.72], [5.71, 5.45, 3.17], [0.5, 6.98, 4.95], [1.55, 9.4, 2.58], [1.48, 8.12, 3.02], [7.51, 0.53, 4.08], [8.61, 2.85, 0.64], [3.44, 1.37, 3.36], [2.98, 9.12, 8.88], [8.18, 0.54, 7.81], [8.12, 0.34, 5.46], [7.69, 3.99, 6.05], [7.57, 9.05, 6.67], [2.84, 4.88, 8.04], [5.06, 4.49, 2.24], [9.27, 0.15, 8.53], [5.29, 0.52, 6.27], [7.79, 1.95, 7.82], [4.62, 1.91, 7.98], [2.7, 1.94, 0.59], [6.27, 9.39, 1.39], [5.27, 0.92, 4.89], [7.76, 6.05, 4.11], [2.34, 8.38, 6.6], [7.97, 2.58, 6.53], [5.92, 5.24, 8.53], [8.96, 4.55, 5.49], [8.52, 1.76, 5.57], [8.55, 3.62, 1.9], [3.56, 6.92, 0.54], [0.55, 4.6, 6.56], [6.13, 0.59, 3.81], [7.57, 2.63, 9.16], [0.68, 6.43, 0.64], [1.62, 5.26, 0.74], [4.11, 5.27, 5.93], [6.16, 9.24, 7.01], [1.79, 4.69, 5.97], [0.42, 4.72, 7.92], [0.04, 7.5, 6.14], [5.08, 4.19, 3.74], [5.66, 3.9, 8.49], [1.49, 4.02, 1.8], [1.94, 1.89, 5.72], [7.31, 4.15, 2.25], [0.52, 8.29, 8.35], [5.84, 8.83, 8.38], [0.32, 4.5, 4.07], [2.7, 4.28, 2.54], [7.94, 7.62, 0.79], [7.12, 7.11, 5.02], [1.63, 7.66, 4.38], [2.54, 8.26, 5.22], [5.66, 0.66, 2.49], [4.92, 7.07, 0.45], [5.58, 6.94, 5.18], [6.17, 3.03, 0.2], [2.6, 7.78, 9.34], [4.07, 1.73, 1.02], [5.09, 6.14, 6.36], [7.18, 8.3, 1.67], [5.5, 7.54, 8.58], [1.28, 7.53, 9.32], [0.98, 8.03, 7.04], [9.1, 5.8, 4.51], [7.11, 5.3, 3.19], [3.06, 5.7, 1.03]], "H": [[3.72, 4.97, 8.63], [8.51, 5.86, 1.85], [3.39, 8.74, 4.76], [5.53, 6.52, 1.14], [1.0, 7.43, 2.35], [1.31, 2.02, 6.6], [7.65, 6.88, 7.22], [8.56, 1.27, 2.3], [9.04, 9.2, 5.25], [7.22, 8.02, 4.43], [6.53, 5.52, 9.38], [7.27, 8.03, 2.71], [4.31, 7.12, 3.37], [6.86, 3.97, 5.35], [7.89, 7.91, 9.16], [4.84, 3.41, 6.51], [5.2, 7.94, 5.33], [7.38, 4.62, 6.88], [5.6, 3.31, 4.1], [3.93, 9.31, 9.34], [1.19, 0.16, 1.57], [8.87, 4.76, 8.41]]}}, "density": {"method": "It's an input.", "g_per_cm3": 2.3}, "pressure": {"method": "The static pressure at that density, in r²SCAN+rVV10 by our DFT code.", "known_error": "It was within 1.5 GPa of VASP's in 19 films. It depends on the quench, and isn't a prediction of a deposited film's stress.", "gpa": 9.5}, "thermal_conductivity": {"method": "Calculated by the harmonic theory of Allen and Feldman, in r²SCAN+rVV10 without spin, by our plane-wave PAW DFT code. That relaxed the cell's atoms again at its volume, to 0.003 eV/Å, and found its force constants by perturbation theory, at 500 eV and the k-point (¼, ¼, ¼). They were interpolated to 4×4×4 wavevectors. The long-ranged forces of the Born charges are left out in this cell, where the filled and empty levels at that k-point, which may be a defect's, lie within 0.5 eV, and the levels there are smeared by 0.05 eV. A mode's diffusivity sums its couplings to the others by the heat flux, and we gave that sum's delta function a Gaussian's standard deviation of 2.6 meV, which is four spacings of the lower half of the modes. The modes have Bose–Einstein statistics, and the structure is frozen at every temperature. Anharmonicity, the long free paths of sound waves, any electrons' heat and a film's interfaces are left out.", "known_error": "It failed its check, and can read far too low. For 17 films of silicon nitride, silicon and carbon at room temperature, it gave a median 0.7 of the measured value, and 0.4 to 1.0 for eight in ten. It told them apart no better than one constant does. Hydrogenated silicon came out at a third of the measured value, and a bulk diamond-like carbon at under a tenth. Three carbon films read 0.8 to 1.5 at room temperature, and 0.4 to 0.9 at 100 K.", "cautions": ["Some of these results are doubtful; see the notes after them."], "at_300_k_w_per_m_k": 1.46, "along_x_y_and_z_at_300_k_w_per_m_k": [1.69, 1.1, 1.58], "by_temperature_w_per_m_k": {"100 K": 0.41, "150 K": 0.709, "200 K": 0.992, "250 K": 1.24, "300 K": 1.46, "400 K": 1.78, "500 K": 2.0, "600 K": 2.15}, "notes_on_the_results": {"cautions": ["In this cell, halving or doubling the Gaussian changes the value at 100 K by 17%."]}}, "notes_on_the_results": {"remarks": ["2 of the 6 melts ended with crystallites or stacked layers, and are left out."]}, "run_times": ["r²SCAN+rVV10 relaxation, perturbation theory and Allen–Feldman sums in our DFT code (116 atoms): 375 s on 16 vCPUs (AMD EPYC)."]}